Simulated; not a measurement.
{"formula": "BaC2O4", "space_group": "P-1", "property": "surface energy and band edges", "of": {"face": "(0 1 2)", "termination": "2 O, with O at 0.49 Å beneath it as cut"}, "method": {"name": "r²SCAN on a slab, with HSE06 for the band edges that are marked so", "program": "dft", "known_error": "In our tests on ten faces, ionisation energies were on average 0.4 eV off in HSE06 and 0.8 in r²SCAN, and up to 1.1 and 1.7 too low (MgO), and seven faces' affinities 0.3 and 0.4 eV off on average, and up to 0.9 and 1.2; the surface energy is untested."}, "notes": ["The band edges are the crystal's own, and leave out the face's states in the gap.", "The cut breaks 10.8 Ba–O (2.78 to 3.25 Å) bonds per nm², for the two new faces together.", "The slab is bare and stoichiometric. A learned potential (PET-OMat) chose its cut and starting positions, from which r²SCAN relaxed it, with its middle held. A reconstruction may have been missed.", "The remaining notes are on the crystal's structure and ground state.", "The gap in r²SCAN is typically 20 to 30% too narrow, by our tests."], "values": {"surface_energy_J_per_m2": 0.26, "ionisation_energy_eV": 6.53, "electron_affinity_eV": 2.96, "ionisation_energy_hse06_eV": 7.38, "electron_affinity_hse06_eV": 2.5, "gap_at_face_eV": 3.25, "filled_surface_states_above_valence_top_eV": 0.32, "tensile_surface_stress_averaged_over_directions_N_per_m": 0.7, "outer_atoms_move_out_from_slab_middle_A": {"O": -0.11}}, "structure": {"cell": {"a": 4.553, "b": 5.121, "c": 8.802, "alpha": 79.41, "beta": 87.14, "gamma": 84.91}, "sites": [["Ba", "2i", 0.1461, 0.0074, 0.2533], ["C", "2i", 0.3659, 0.4993, 0.56], ["C", "2i", 0.3704, 0.6008, 0.0175], ["O", "2i", 0.2027, 0.7123, 0.5522], ["O", "2i", 0.2088, 0.5332, 0.1351], ["O", "2i", 0.3373, 0.2864, 0.6535], ["O", "2i", 0.3425, 0.8214, 0.9268]], "relaxed_in": "r²SCAN", "starting_structure": "a calculated one from the Alexandria database", "slab": {"atoms": 70, "thickness_A": 18.1, "surface_cell": {"a": 4.55, "b": 12.22, "gamma": 87.8}}}, "ground_state": {"method": "r²SCAN", "program": "dft", "energy_above_hull_meV_per_atom": 77, "magnetic_order": "none"}, "run_times": {"this_property": ["The learned potential PET-OMat, first guess at the structure, which DFT may not use (14 atoms): 45 s on 4 vCPUs (AMD EPYC).", "The learned potential PET-OMat, screening and relaxations of candidate slabs, 3 runs (at most 128 atoms): from 2.4 min (1 face) to 9.6 min (15 faces) on 16 vCPUs, summing to 15 min.", "r²SCAN relaxation in a fixed cell, 6 runs (cell with vacuum): from 22 s (42 atoms, 8 k-points, 9 steps) to 68 s (70 atoms, 8 k-points, 7 steps) on 16 vCPUs, summing to 4.3 min.", "r²SCAN single point, 8 runs (cell with vacuum): from 6 s (42 atoms, 6 k-points) to 45 s (70 atoms, 10 k-points) on 16 vCPUs, summing to 2.6 min.", "r²SCAN single point, 4 runs: from 14 s (14 atoms, 54 k-points) to 29 s (42 atoms, 3 k-points, cell with vacuum) on 4 vCPUs (Intel Xeon), summing to 77 s.", "r²SCAN single point with band energies, 3 runs (cell with vacuum): from 57 s (84 atoms, 6 k-points, bands at 17 k-points) to 1.8 min (70 atoms, 12 k-points, bands at 29 k-points) on 16 vCPUs, summing to 4.4 min.", "r²SCAN single point with band energies, 2 runs (14 atoms, 32 k-points, bands at 1 k-point): 10 s each on 4 vCPUs (Intel Xeon).", "HSE06 single point with band energies (14 atoms, 32 k-points, bands at 3 k-points): 34 s on 16 vCPUs (Intel Xeon).", "HSE06 single point, 3 runs (cell with vacuum): from 45 s (42 atoms, 6 k-points) to 98 s (56 atoms, 4 k-points) on 16 vCPUs, summing to 3.4 min.", "Together these used 8.2 vCPU-hours.", "These runs were for 3 cuts of its faces together."]}}